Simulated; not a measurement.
{"formula": "PbBrF", "space_group": "P4/nmm", "property": "the elastic constants, and the bulk, shear and Young's moduli", "method": {"name": "small strains, starting from the crystal as relaxed in SCAN", "program": "VASP 6.6.1", "run_in": "SCAN", "as_run": ["VASP strained the relaxed crystal, in SCAN."], "by_quantity": ["bulk modulus: SCAN, Hill's mean"], "in_general": "The cell is strained slightly along each independent direction, its atoms are relaxed, and the elastic constants are read from the stresses, in the ground state's own method and magnetic order. The moduli are Hill's means for a dense polycrystal at 0 K. They say how a perfect crystal gives at first, and nothing of when it yields or breaks. Our DFT code, VASP or ABINIT gives the forces and stresses, and our own scripts fit the constants to them. Outside our DFT code they also relax the atoms, and they correct VASP's stress for its cutoff."}, "notes": ["VASP strained the relaxed crystal, in SCAN."], "values": {"bulk_modulus_in_GPa": 40, "shear_modulus_in_GPa": 17, "Young's_modulus_in_GPa": 45}, "structure": {"origin_choice": 2, "cell": {"a": 4.163, "c": 7.713}, "sites": [["Pb", "2c", 0.25, 0.25, 0.1898], ["Br", "2c", 0.25, 0.25, 0.6526], ["F", "2a", 0.75, 0.25, 0]], "relaxed_in": "SCAN", "starting_structure": "a measured one from the Crystallography Open Database"}, "notes_on_the_results": {"notes": ["Elastic constants in GPa (atoms relaxed under strains of about 1%, x along a and y in the plane of a and b): C₁₁ = 78.5, C₁₂ = 38.2, C₁₃ = 33.4, C₃₃ = 34.8, C₄₄ = 18.5, C₆₆ = 30.1.", "A polycrystal, by Hill's mean: bulk modulus 39.7 GPa, shear modulus 17.0 GPa, Young's modulus 44.7 GPa, Poisson's ratio 0.31."]}, "run_times": {"this_calculation": ["The learned potential PET-OMat, finite-difference Hessian to precondition DFT's relaxation, 5 runs (6 atoms): 9 to 13 s each on 4 vCPUs (AMD EPYC), summing to 60 s.", "VASP, SCAN relaxation in a fixed cell for the elastic constants, 2 runs (6 atoms, 128 k-points): 2.4 min (3 steps) and 3.1 min (4 steps) on 16 vCPUs (AMD EPYC).", "VASP, SCAN relaxation in a fixed cell for the elastic constants, 3 runs (6 atoms, 128 k-points): from 97 s (2 steps) to 3.1 min (3 steps) on 4 vCPUs (AMD EPYC), summing to 7.6 min.", "Together these used 2.0 vCPU-hours."]}}